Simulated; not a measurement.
{"material": "amorphous SiO₂/largely crystalline HfO₂ with an oxide layer of 50% Ca and 50% V", "family": "dipole layers between amorphous silica and largely crystalline hafnia", "design": {"dopant": "V", "codopant": "Ca", "share": 50}, "added_cations_1e14_per_cm2": {"Ca": 3.63, "V": 3.63}, "method": "Learned potentials made this structure. NEP89 quenched the two films, and PET-MAD relaxed them, and then, with every mass set to 25 u, melted the middle of the stack at 5000 K, held it at 3200 K for 4.5 ps, cooled it to 1400 K in 9 ps and then to 100 K, and relaxed it. r²SCAN at 500 eV (PAW, Γ point, dipole correction) then relaxed it for up to 12 steps, towards 0.12 eV/Å. Atoms tagged 0 stayed where the potentials put them, and those tagged 2 moved as one body. The undoped stacks' and crystalline oxides' values were calculated beforehand in the DFT code, with the same PAW files. A threshold shift is the vacuum step of a blank, which is the same stack with a layer of HfO₂, less this stack's.", "check_against_measurements": "This method missed its check: for six elements, differences between mean shifts were 0.32 V off, where 0.25 was allowed and predicting no change gives 0.44. That supports a large change's direction, and not its size. The other quantities are unchecked. No measured shift was compared for Ca. No measured shift was compared for V.", "limits": "There is no silicon channel, gate metal or fixed charge, and the layer was put at the interface by hand. The potentials have no explicit long-range electrostatics. PET-MAD's energies favour large dipoles more than r²SCAN's do, so it probably exaggerates differences between layers. The slab's free faces can set its gap. The melt's height is fixed by an assumed volume for each oxide, which the added thickness mostly repeats.", "note": "This is one small glass. Its step scatters from glass to glass by 0.6 to 1.2 V, depending on the layer, so only the mean of many is a prediction. A state's shares are as the DFT code divides it among the atoms, and another division would give other shares.", "zero_of_the_shifts": "The blank only adds HfO₂ to HfO₂, which should shift nothing, yet its vacuum step lies 0.26 ± 0.05 V from that of the stack with no layer, for an unknown cause. So the zero of these shifts is unsure by about that much, and those from the blank were mostly more negative than the measured ones.", "threshold_shift_of_all_cells_V": {"mean": -0.454, "standard_error": 0.074, "cells": 126, "mean_from_the_stack_with_no_layer": -0.197}, "r2SCAN": {"vacuum_step_hafnia_less_silica_eV": -0.534, "slab_gap_eV": 1.53, "highest_filled_state_shares": {"Si": 0.0, "O": 0.96, "Hf": 0.04, "Ca": 0.0, "V": 0.0}, "lowest_empty_state_shares": {"Si": 0.01, "O": 0.27, "Hf": 0.0, "Ca": 0.0, "V": 0.72}, "threshold_shift_V": -1.092, "largest_force_left_eV_per_angstrom": 0.089, "dopants": {"Ca": {"effective_coordination_number": 4.82, "oxygen_bond_angstrom": 2.351, "share_of_its_oxygens_on_Si": 0.17, "share_of_its_oxygens_on_Hf": 0.83}, "V": {"effective_coordination_number": 3.9, "oxygen_bond_angstrom": 1.717, "share_of_its_oxygens_on_Si": 0.13, "share_of_its_oxygens_on_Hf": 0.53}}, "Si_O_Si_bridges": 41, "oxygens_on_one_Si": 14, "O_O_bonds": 0}, "structure_from_the_learned_potentials": {"cell_angstrom": [10.5, 10.5, 30.0], "elements": "Si Si O O Si O O Si O Si Si Si O O O O Si Si O O O O Si O O O O O Si O Si O O O O O Si O Si O Si O O O O O O O O O Si O Si Si Si Si O Si O O O O O Si Si O O O O O O Si O O O O O O Hf O O O O O Hf O O Hf O Hf O O Hf O O O Hf Hf O Hf Hf O O Hf O O O O Hf Hf O Hf Hf Hf O O O O Hf O O O O O O O Hf O Hf Hf O O Hf O O O O Hf Hf Hf O Hf O O O Ca O O O V O V O O V Ca O O V Ca O O O O Ca O", "tags": "1001111011100101110100101010010110101001110001111110100011100001001110101122122121122222211111211212222112122221212111122211111121222121212111221111111111111111111111", "positions_angstrom": [[6.774, 4.366, 13.352], [10.06, 7.42, 6.54], [2.42, 7.739, 7.678], [3.115, 8.099, 10.017], [7.888, 2.32, 11.628], [0.596, 3.348, 9.744], [6.481, 5.82, 10.235], [6.4, 3.985, 7.086], [5.534, 9.472, 10.37], [2.58, 9.972, 12.165], [6.234, 0.536, 19.885], [7.18, 6.887, 6.233], [9.618, 8.591, 7.591], [9.546, 8.776, 14.002], [2.889, 2.609, 8.602], [0.684, 9.179, 9.737], [0.2, 3.219, 11.307], [7.668, 4.858, 9.729], [6.654, 5.325, 6.143], [10.322, 4.702, 11.794], [2.307, 5.9, 5.882], [6.117, 7.909, 5.503], [5.147, 5.503, 11.101], [0.992, 3.598, 7.076], [4.188, 4.538, 10.196], [8.722, 7.001, 5.674], [0.955, 6.588, 10.4], [6.251, 1.048, 8.65], [8.091, 9.01, 7.956], [5.43, 4.608, 12.442], [3.432, 8.661, 8.528], [2.209, 0.416, 10.867], [9.505, 2.139, 11.614], [0.709, 1.144, 8.524], [7.285, 2.819, 13.059], [4.889, 4.062, 7.656], [10.026, 6.064, 10.962], [2.571, 5.163, 8.357], [4.986, 8.916, 6.128], [1.679, 8.615, 12.08], [1.521, 0.034, 9.414], [9.382, 7.246, 11.805], [0.806, 8.001, 5.636], [0.138, 6.085, 7.3], [6.625, 2.439, 6.505], [4.78, 8.598, 15.667], [7.138, 0.975, 11.147], [8.689, 3.478, 15.974], [7.606, 3.548, 10.653], [9.057, 5.647, 9.74], [5.231, 8.564, 11.719], [2.778, 10.134, 8.521], [1.552, 8.053, 10.555], [1.266, 2.675, 8.411], [3.678, 4.028, 8.722], [6.469, 0.862, 7.025], [4.722, 7.001, 11.577], [5.97, 7.634, 16.122], [6.319, 4.343, 14.901], [7.447, 4.266, 8.285], [7.717, 10.283, 6.969], [4.834, 8.659, 7.734], [3.55, 8.438, 5.441], [6.673, 0.042, 9.903], [1.484, 5.181, 7.131], [7.299, 7.582, 7.719], [1.428, 2.649, 12.227], [7.912, 9.592, 9.445], [6.12, 0.979, 15.736], [5.354, 0.035, 6.1], [6.601, 8.472, 12.579], [2.321, 7.546, 6.063], [6.562, 0.551, 18.314], [7.224, 7.119, 15.228], [3.566, 4.363, 24.508], [6.011, 7.857, 24.556], [4.726, 1.156, 20.019], [6.331, 6.105, 22.743], [7.448, 0.857, 23.023], [3.806, 3.429, 16.887], [3.61, 6.102, 22.547], [8.838, 9.984, 16.164], [2.759, 7.846, 20.829], [8.865, 9.605, 22.546], [7.448, 4.356, 23.029], [8.819, 7.858, 24.504], [3.565, 0.858, 24.498], [2.199, 7.854, 23.025], [6.006, 0.853, 24.548], [8.958, 2.759, 20.428], [2.434, 0.811, 20.968], [2.076, 2.755, 18.931], [6.39, 7.884, 19.22], [5.165, 6.434, 19.506], [8.812, 0.859, 24.5], [9.48, 3.443, 18.649], [3.492, 9.696, 20.304], [10.113, 6.105, 24.132], [7.671, 7.562, 20.751], [2.2, 4.356, 23.03], [4.864, 9.603, 24.127], [6.33, 2.607, 22.741], [1.085, 9.606, 22.745], [8.122, 7.489, 13.293], [3.424, 0.65, 16.826], [6.01, 4.352, 24.559], [7.618, 4.325, 20.832], [8.858, 2.61, 22.547], [4.862, 6.104, 24.135], [2.196, 0.857, 23.028], [3.609, 2.613, 22.549], [4.774, 4.682, 18.009], [7.451, 7.855, 23.029], [2.168, 2.154, 17.025], [1.08, 6.105, 22.738], [0.452, 1.023, 17.443], [4.276, 8.965, 18.506], [2.446, 2.464, 14.897], [3.347, 2.589, 20.478], [8.817, 4.363, 24.505], [3.612, 9.603, 22.543], [1.079, 2.606, 22.738], [5.471, 6.21, 16.757], [7.772, 6.335, 18.359], [10.208, 4.374, 20.81], [10.37, 6.299, 19.014], [0.779, 4.507, 19.081], [5.831, 9.512, 20.333], [10.112, 9.604, 24.134], [3.475, 6.002, 20.434], [0.761, 7.853, 24.555], [0.755, 0.857, 24.557], [4.861, 2.606, 24.134], [6.529, 3.852, 17.614], [0.76, 4.353, 24.555], [4.59, 4.043, 19.878], [3.568, 7.856, 24.497], [5.184, 10.25, 16.909], [10.11, 2.606, 24.132], [8.76, 5.901, 20.285], [2.263, 4.403, 20.905], [7.465, 5.137, 16.476], [6.335, 9.604, 22.735], [8.858, 6.107, 22.547], [10.278, 1.181, 20.157], [4.855, 2.57, 15.049], [0.917, 3.978, 16.892], [7.841, 5.514, 13.092], [0.252, 3.691, 14.266], [10.182, 4.274, 15.702], [9.502, 5.862, 15.892], [10.159, 9.787, 15.224], [7.415, 1.215, 20.742], [0.03, 1.016, 14.603], [1.313, 1.89, 13.81], [2.473, 8.056, 17.534], [9.515, 9.541, 18.744], [0.703, 8.794, 16.147], [0.267, 0.099, 18.934], [9.361, 7.75, 17.378], [6.69, 8.555, 17.299], [2.185, 0.396, 13.427], [2.672, 5.756, 18.577], [4.102, 9.5, 12.431], [8.023, 1.546, 16.909], [1.761, 9.664, 19.073]]}, "structure_after_r2SCAN": {"cell_angstrom": [10.5, 10.5, 30.0], "elements": "Si Si O O Si O O Si O Si Si Si O O O O Si Si O O O O Si O O O O O Si O Si O O O O O Si O Si O Si O O O O O O O O O Si O Si Si Si Si O Si O O O O O Si Si O O O O O O Si O O O O O O Hf O O O O O Hf O O Hf O Hf O O Hf O O O Hf Hf O Hf Hf O O Hf O O O O Hf Hf O Hf Hf Hf O O O O Hf O O O O O O O Hf O Hf Hf O O Hf O O O O Hf Hf Hf O Hf O O O Ca O O O V O V O O V Ca O O V Ca O O O O Ca O", "tags": "1001111011100101110100101010010110101001110001111110100011100001001110101122122121122222211111211212222112122221212111122211111121222121212111221111111111111111111111", "positions_angstrom": [[6.651, 4.324, 13.442], [10.06, 7.42, 6.54], [2.42, 7.739, 7.678], [3.081, 8.098, 10.014], [7.852, 2.349, 11.658], [0.646, 3.306, 9.812], [6.439, 5.832, 10.207], [6.4, 3.985, 7.086], [5.552, 9.468, 10.396], [2.555, 10.044, 12.205], [5.911, 0.464, 20.244], [7.18, 6.887, 6.233], [9.618, 8.591, 7.591], [9.37, 8.68, 14.299], [2.889, 2.609, 8.602], [0.68, 9.208, 9.754], [0.184, 3.212, 11.374], [7.642, 4.872, 9.739], [6.654, 5.325, 6.143], [10.271, 4.695, 11.843], [2.307, 5.9, 5.882], [6.117, 7.909, 5.503], [5.122, 5.519, 11.102], [0.992, 3.598, 7.076], [4.171, 4.541, 10.195], [8.722, 7.001, 5.674], [0.871, 6.648, 10.517], [6.251, 1.048, 8.65], [8.091, 9.01, 7.956], [5.4, 4.638, 12.44], [3.432, 8.661, 8.528], [2.188, 0.467, 10.883], [9.465, 2.145, 11.632], [0.709, 1.144, 8.524], [7.24, 2.825, 13.088], [4.889, 4.062, 7.656], [9.952, 6.085, 11.072], [2.571, 5.163, 8.357], [4.986, 8.916, 6.128], [1.654, 8.685, 12.109], [1.527, 0.052, 9.428], [9.258, 7.196, 11.982], [0.806, 8.001, 5.636], [0.138, 6.085, 7.3], [6.625, 2.439, 6.505], [4.554, 8.64, 15.903], [7.119, 0.999, 11.149], [8.387, 3.414, 16.236], [7.574, 3.576, 10.676], [9.019, 5.685, 9.804], [5.204, 8.577, 11.749], [2.778, 10.134, 8.521], [1.531, 8.091, 10.598], [1.266, 2.675, 8.411], [3.678, 4.028, 8.722], [6.469, 0.862, 7.025], [4.69, 7.02, 11.566], [5.708, 7.626, 16.339], [6.112, 4.302, 14.97], [7.447, 4.266, 8.285], [7.717, 10.283, 6.969], [4.834, 8.659, 7.734], [3.55, 8.438, 5.441], [6.675, 0.051, 9.917], [1.484, 5.181, 7.131], [7.299, 7.582, 7.719], [1.323, 2.686, 12.428], [7.911, 9.601, 9.44], [5.941, 0.961, 16.116], [5.354, 0.035, 6.1], [6.529, 8.452, 12.673], [2.321, 7.546, 6.063], [6.298, 0.444, 18.685], [6.947, 7.089, 15.428], [3.223, 4.316, 24.852], [5.669, 7.811, 24.9], [4.426, 1.126, 20.372], [5.988, 6.059, 23.088], [7.105, 0.811, 23.368], [3.359, 3.599, 17.208], [3.268, 6.056, 22.891], [8.632, 10.008, 16.395], [2.456, 7.806, 21.155], [8.522, 9.558, 22.891], [7.106, 4.31, 23.374], [8.476, 7.811, 24.848], [3.222, 0.812, 24.843], [1.857, 7.808, 23.369], [5.664, 0.806, 24.892], [8.63, 2.685, 20.78], [2.118, 0.767, 21.297], [1.742, 2.703, 19.244], [6.032, 7.855, 19.483], [4.788, 6.412, 19.767], [8.47, 0.813, 24.844], [9.092, 3.32, 18.965], [3.195, 9.66, 20.658], [9.77, 6.059, 24.477], [7.294, 7.491, 21.025], [1.857, 4.31, 23.374], [4.522, 9.557, 24.471], [5.987, 2.561, 23.085], [0.742, 9.56, 23.09], [7.99, 7.442, 13.477], [3.257, 0.785, 17.189], [5.667, 4.306, 24.903], [7.277, 4.26, 21.154], [8.516, 2.564, 22.891], [4.519, 6.057, 24.479], [1.854, 0.811, 23.372], [3.267, 2.567, 22.893], [4.474, 4.726, 18.321], [7.108, 7.808, 23.373], [1.872, 2.172, 17.324], [0.738, 6.058, 23.082], [0.188, 0.978, 17.736], [4.018, 8.927, 18.793], [2.257, 2.419, 15.154], [3.015, 2.549, 20.809], [8.474, 4.316, 24.849], [3.27, 9.556, 22.887], [0.737, 2.559, 23.082], [5.161, 6.204, 16.956], [7.391, 6.236, 18.618], [9.869, 4.309, 21.105], [9.984, 6.219, 19.286], [0.42, 4.448, 19.385], [5.476, 9.444, 20.689], [9.769, 9.558, 24.478], [3.134, 5.944, 20.777], [0.419, 7.807, 24.899], [0.413, 0.811, 24.901], [4.519, 2.559, 24.478], [6.097, 3.767, 17.665], [0.417, 4.307, 24.899], [4.248, 4.006, 20.154], [3.226, 7.81, 24.842], [4.94, 10.229, 17.21], [9.768, 2.56, 24.476], [8.381, 5.838, 20.575], [1.935, 4.346, 21.244], [7.139, 5.099, 16.627], [5.993, 9.558, 23.08], [8.516, 6.061, 22.891], [9.961, 1.118, 20.451], [4.693, 2.652, 15.635], [0.536, 3.923, 17.185], [7.748, 5.475, 13.325], [0.0, 3.577, 14.525], [9.875, 4.204, 15.925], [9.179, 5.802, 16.097], [9.972, 9.727, 15.505], [7.087, 1.141, 21.109], [-0.007, 0.864, 14.773], [1.206, 1.847, 13.992], [2.155, 7.963, 17.927], [9.266, 9.485, 19.002], [0.442, 8.725, 16.491], [0.001, 0.055, 19.229], [8.998, 7.701, 17.641], [6.441, 8.493, 17.558], [2.179, 0.451, 13.486], [2.286, 5.742, 18.937], [4.074, 9.536, 12.426], [7.812, 1.518, 17.332], [1.504, 9.632, 19.384]]}, "run_times": ["melt and quench of 2 cells with the learned potential PET-MAD, 64 runs (166 atoms): 2,355 to 5,177 s each on 4 vCPUs (AMD EPYC, Intel Xeon).", "r²SCAN relaxation, 128 runs (166 atoms): 123 to 894 s each on 16 vCPUs (AMD EPYC, Intel Xeon).", "HSE06 single point, 4 runs (166 atoms): 862 to 1,132 s each on 16 vCPUs (Intel Xeon)."]}